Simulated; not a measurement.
{"formula": "Na4Ce3PuS8", "space_group": "R-3m", "property": "effective masses", "method": {"name": "r²SCAN without spin–orbit coupling or phonons, as the bare bands' conductivity masses, averaged over each edge's carriers at 300 K", "program": "The DFT code and BoltzTraP2 26.3.1"}, "notes": ["A carrier's mass is the harmonic mean over directions.", "The distance to the next band is the least at one k-point, among the states within 0.1 eV of the edge.", "The masses are averaged over magnetic domains.", "The moments are held in their order, which a real crystal may have lost at 300 K. Another order, even of nearly the same energy, can halve or double a heavy mass.", "Values are capped at 50 mₑ. A heavier mass is only rough, and the interpolation's noise can make it far too light.", "The calculated cell is nearly 8 copies of a smaller one. That folds the bands, so the next band can be the same one, brought from another wavevector.", "In reality an actinide's 5f bands are much changed by spin–orbit coupling and by correlation, which are left out, so the figures for any edge that is made of them are only a rough guide.", "The remaining notes are on the crystal's structure and ground state.", "r²SCAN leaves the 4f electron of trivalent Ce at the Fermi level, which can make an insulator a metal. A partly filled 4f shell has several states in r²SCAN, and a calculation can end in one that is up to 0.1 eV per atom above the lowest.", "A partly filled 5f shell has several states in r²SCAN, and a calculation can end in one that is up to 0.1 eV per atom above the lowest, with another gap and another ranking of the magnetic orders.", "r²SCAN puts the filled 5f levels of plutonium too high and the empty ones too low, so the real gap may be much wider than r²SCAN's.", "r²SCAN can choose the wrong magnetic order, or give one to a crystal that really has none."], "caution": "Some of these results are doubtful; see the notes after them.", "structure": {"cell": {"a": 8.307, "c": 19.788}, "sites": [["Na", "3a", 0, 0, 0], ["Na", "9e", 0.5, 0, 0], ["Ce", "9d", 0.5, 0, 0.5], ["Pu", "3b", 0, 0, 0.5], ["S", "6c", 0, 0, 0.2454], ["S", "18h", 0.1651, 0.8349, 0.5776]], "relaxed_in": "r²SCAN", "starting_structure": "a calculated one from the Alexandria database"}, "values": {"electron_mass_mₑ": "over 50", "electron_masses_by_direction_mₑ": {"in the ab plane": "over 50", "along c": "over 50"}, "electron_density_of_states_mass_mₑ": 16, "effective_density_of_conduction_states_at_300_K_per_cm3": 1.6e+21, "distance_to_the_next_conduction_band_of_its_spin_eV": 0.05, "hole_mass_mₑ": "over 50", "hole_masses_by_direction_mₑ": {"in the ab plane": "over 50", "along c": "over 50"}, "hole_density_of_states_mass_mₑ": 18, "effective_density_of_valence_states_at_300_K_per_cm3": 1.9e+21, "distance_to_the_next_valence_band_of_its_spin_eV": 0.02}, "ground_state": {"method": "r²SCAN", "program": "dft", "energy_above_hull_meV_per_atom": 0, "magnetic_order": "antiferromagnetic"}, "notes_on_the_results": {"notes": ["Electrons: 74 mₑ in the ab plane and 240 along c, with a harmonic mean of 96. Their density-of-states mass, with all bands and valleys, is 15.9 mₑ. At the edge's own wavevector, the next band of its spin lies 0.15 eV higher. Among the states within 0.1 eV of the edge, that vertical distance falls to about 0.05 eV.", "Holes: 120 mₑ in the ab plane and 830 along c, with a harmonic mean of 170. Their density-of-states mass, with all bands and valleys, is 17.9 mₑ. At the edge's own wavevector, the next band of its spin lies 0.05 eV lower. Among the states within 0.1 eV of the edge, that vertical distance falls to about 0.02 eV.", "The gap of these bands, 0.34 eV, is well under HSE06's, 2.78, so their edges may be other states than the real ones, or have other shapes.", "The conduction band may be cerium's 4f, which r²SCAN misplaces.", "The remaining notes are on the crystal's structure and ground state.", "The ground state's moments on plutonium are the spins alone, without the orbital moments that spin–orbit coupling brings. The real moments on plutonium, and their order, may be quite different, or they may vanish.", "The ground state's band edges weren't searched for again with spin–orbit coupling, so its gap with that may be too wide."], "on_the_method": {"known_error": "We have no test on magnets or on bands as narrow as its electrons' and holes', whose masses depend strongly on the functional, and whose real carriers often hop as small polarons."}}, "run_times": {"this_property": ["r²SCAN single point with band energies, 5 runs (32 atoms, 64 k-points, spin-polarised): from 4.5 min (bands at 24 k-points) to 19 min (bands at 320 k-points) on 16 vCPUs, summing to 52 min.", "BoltzTraP2, band interpolation and Boltzmann transport (32 atoms, 10 bands, 24 irreducible k-points): 3 s on 4 vCPUs (AMD EPYC).", "Together these used 14 vCPU-hours."]}}